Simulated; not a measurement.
{"formula": "SrCu2GaF8", "space_group": "P-1", "property": "relaxed structure and formation energy", "method": {"name": "r²SCAN", "program": "dft", "known_error": "On oxides and halides in our tests, it missed measured formation enthalpies by 0.07 eV per atom and volumes by 1% on average. Its competing phases and elements may have used any of our builds. Put on one zero, their energies agreed within 0.13 meV per atom in nine of ten, but about one magnetic run in fifty ended in another state."}, "notes": ["The hull is built from a list of measured and predicted phases of these elements, in the same method. Most of those were relaxed by a learned potential and then loosely by DFT, which in a few left the potential's cell as it was.", "In our tests the cohesive energies of 22 transition metals missed by 0.4 eV per atom on average, and a compound carries its elements' errors in proportion.", "The states at the Fermi level are averaged over about 0.1 eV.", "A label such as F1 counts that element's sites, in the structure's order.", "The formation energy is relative to fcc Sr (ferromagnetic in r²SCAN, unlike the real metal; the moments lower that metal by about 8 meV per Sr atom), fcc Cu, α-Ga and F₂ molecules.", "Our list of phases has no other structure of this formula, so none was compared.", "Without a U, r²SCAN can turn an insulating oxide or halide with moments into a metal.", "r²SCAN can give a metal moments that are too large, or that the real one lacks, and can choose the wrong order."], "caution": "Some of these results are doubtful; see the notes after them.", "values": {"formation_energy_eV_per_atom": -2.633, "energy_above_hull_meV_per_atom": 103, "cohesive_energy_eV_per_atom": 4.25, "band_gap_eV": 0.0, "states_at_fermi_level_per_eV_per_atom": 0.52, "unenhanced_sommerfeld_coefficient_mJ_per_K2_per_mol_of_atoms": 1.22, "density_g_per_cm3": 4.53, "volume_Å3_per_atom": 13.32, "magnetic_order": "ferromagnetic", "kind_of_order_is_decided_in_this_method": false, "net_moment_μB_per_formula_unit": 1.0, "dimensions_of_bonding": 3, "is_polar": false, "nearest_neighbours_Å": {"Ga–F": 1.89, "Cu–F": 1.92, "Sr–F": 2.38}, "neighbours": {"Sr": "8 F (6 at 2.38 to 2.48 and 2 at 2.98 Å)", "Cu": "6 F (4 at 1.92 to 2.07 and 2 at 2.56 to 2.70 Å)", "Ga": "6 F (2 at 1.89, 2 at 1.90 and 2 at 1.92 Å) [GaF₆ octahedron, angles 85 to 95°]", "F1 and F2": "1 Ga at 1.90 to 1.92 Å, 1 Cu at 2.07 Å (Ga–F–Cu 130 to 147°) and 1 Sr at 2.47 to 2.48 Å", "F3": "1 Ga at 1.89 Å and 2 Cu at 1.94 and 2.70 Å", "F4": "2 Cu at 1.92 and 2.56 Å and 2 Sr at 2.38 and 2.98 Å"}, "shortest_distances_of_other_pairs_Å": {"Cu–Cu": 3.35, "Sr–Ga": 3.52, "Cu–Ga": 3.52, "Sr–Cu": 3.63}, "lowest_mixture_of_other_formulas": [{"formula": "SrGaF5", "space_group": "P2_1/c", "share_of_atoms": 0.583, "formation_energy_eV_per_atom": -3.512, "structure_is_by_analogy": true}, {"formula": "CuF2", "space_group": "P2_1/c", "share_of_atoms": 0.375, "formation_energy_eV_per_atom": -1.833, "structure_is_from": "the Materials Project"}, {"formula": "Cu", "share_of_atoms": 0.042}], "energy_above_that_mixture_meV_per_atom": 103}, "structure": {"cell": {"a": 4.591, "b": 5.017, "c": 7.035, "alpha": 81.5, "beta": 87.57, "gamma": 86.9}, "sites": [["Sr", "1a", 0, 0, 0], ["Cu", "2i", 0.473, 0.484, 0.2656], ["Ga", "1b", 0, 0, 0.5], ["F", "2i", 0.162, 0.7767, 0.7188], ["F", "2i", 0.1727, 0.7905, 0.3173], ["F", "2i", 0.31, 0.2363, 0.4773], ["F", "2i", 0.4098, 0.2767, 0.9599]], "relaxed_in": "r²SCAN", "before_relaxation": {"source": "a calculated one from the Alexandria database", "space_group": "P-1", "cell": {"a": 4.783, "b": 5.082, "c": 7.094, "alpha": 81.78, "beta": 86.02, "gamma": 86.21}, "sites": [["Sr", "1a", 0, 0, 0], ["Cu", "2i", 0.4737, 0.4804, 0.2621], ["Ga", "1b", 0, 0, 0.5], ["F", "2i", 0.1714, 0.7855, 0.7163], ["F", "2i", 0.181, 0.7962, 0.31], ["F", "2i", 0.2943, 0.2428, 0.4717], ["F", "2i", 0.3771, 0.2913, 0.9596]]}}, "notes_on_the_results": {"notes": ["DFT reaches this structure both by itself and after a learned potential has taken the relaxation's first steps. No distortion of lower symmetry was looked for, except any that an order of spins or orbitals brings, so the crystal may be unstable against one.", "Through its 8 F, Sr shares edges with 2 Sr, 4 Cu and 2 Ga, and corners with 4 Cu. Through its 6 F, Cu shares edges with 2 Sr and 2 Cu, and corners with 2 Sr and 4 Ga. Through its 6 F, Ga shares edges with 2 Sr, and corners with 8 Cu.", "The magnetic order is undecided, since the lowest states are too close to rank with confidence.", "Its Fermi level lies about 0.2 eV above a gap of about 1.0 eV, with 1 electron between them for every 12 atoms, and about 0.2 eV below a gap of about 1.4 eV, with 1 hole between them for every 12 atoms."]}, "run_times": {"relaxation_and_ground_state": ["The learned potential PET-MAD, first guess at the structure, which DFT may not use (12 atoms): 18 s on 4 vCPUs (AMD EPYC).", "r²SCAN single point, 2 runs (12 atoms, 60 k-points, spin-polarised): 14 to 15 s each on 4 vCPUs (AMD EPYC).", "r²SCAN single point, 26 runs: from 7 s (12 atoms, 168 k-points, light settings) to 45 s (24 atoms, 300 k-points, spin-polarised) on 16 vCPUs (AMD EPYC), summing to 7.3 min.", "r²SCAN relaxation, 2 runs (12 atoms, spin-polarised, 6 steps): 15 s (90 k-points) and 25 s (240 k-points) on 16 vCPUs (AMD EPYC).", "r²SCAN single point with band energies, 2 runs (12 atoms, 600 k-points, spin-polarised): 35 s (bands at 30 k-points) and 44 s (bands at 686 k-points) on 16 vCPUs (AMD EPYC).", "Together these used 2.5 vCPU-hours."]}}